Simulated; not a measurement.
{"material": "A free film of tetragonal (P4₂/nmc) HfO2 with (100) faces, 8 layers of cations thick, at its crystal's own lattice, with 1 × (3 O replaced by 2 N) on each face of the cell", "series": ["A free film of tetragonal (P4₂/nmc) HfO2 with (100) faces, 8 layers of cations thick, at its crystal's own lattice, with both faces ended alike. What changes is the ending.", "A free film of HfO2 with faces that come from the fluorite cube's {110}, 8 layers of cations thick, at its crystal's own lattice, with 1 × (3 O replaced by 2 N) on each face of the cell. What changes is the phase and its face.", "A free film of a compound in the phase tetragonal (P4₂/nmc) with (100) faces, 8 layers of cations thick, at its crystal's own lattice, with 1 × (3 O replaced by 2 N) on each face of the cell. What changes is the compound."], "method": "Plane-wave PAW DFT in VASP 6.6.1, with static nuclei and a 600 eV cutoff, on a neutral periodic film of Hf16O26N4 with 14 Å of vacuum and a dipole correction. It was cut from the crystal's r²SCAN+rVV10 structure (indexed on a cell of 3.565, 3.565 and 5.157 Å at 90.0°, 90.0° and 90.0°), with a face of 5.157 × 7.131 Å at 90.0°. Energies are on a 2×1 k-mesh that is shifted off Γ. Levels are on a 2×2 one with Γ, which can miss a band's edge, and so are HSE06's energies, as differences from r²SCAN+rVV10's. One-shot HSE06 is HSE06's energy and levels on r²SCAN+rVV10's orbitals, without self-consistency. There is no vibrational energy, substrate or electrode. The learned potential PET-MAD, with an electrostatic term of ours, relaxed 531 arrangements of a face on 1 cut of the crystal, with the inside held, and then 64 whole films. It also relaxed 10 starts made from the forms that like films take at another thickness or strain, in a smaller cell or in a like compound. With steps from PET-MAD, r²SCAN+rVV10 relaxed 4 structures, and this is the lowest that keeps the phase. The others ended -0.18, -0.42 and -0.89 eV from it. No larger cell was searched, and no other phase unless this film or a like one fell into it. Every atom was free, with no symmetry. The other functionals' values are single points on that structure and on its crystal's. By our own marks, a film keeps its phase if at most a twentieth of its middle layers' bonds break, as few are new, and as vectors they lie within 0.3 Å of the crystal's on average, and keep 40% of the differences between their lengths. A bond that moves by over 1.2 Å counts as broken.", "known_errors": ["We have no measured energy for this sort of ending.", "The crystals' ionisation energies in HSE06, one-shot or self-consistent, against 9 from photoemission on oxides and GaN: 7% off on average (our mark is 10%), and 3 are too large in size; the changes between them are 71% off (mark 50%), and 24 of 27 go the right way. This missed our marks.", "A search with twice the effort, from another seed, found a lower form, by over 0.02 J/m², in 3 of 34 films with an ending or moved ions that keep their phase. The largest gain was 0.09 J/m², or 8% of their mean surface energy.", "The records give the forms so found, but a film with no such start may have missed as much.", "In PBEsol, Quantum ESPRESSO's energies for each area differ from VASP's by 1.1% on average, in 82 of our bare films.", "On average over the 348 of our bare HfO2 films that had both, one-shot HSE06 differs from self-consistent HSE06 by 0.3% in the energy for each area, +0.05 eV (+0.6%) in the ionisation energy and +0.13 eV (+2.5%) in the gap.", "Another code, our DFT code, with its own PAW files, puts the polar, antipolar and tetragonal crystals' r²SCAN+rVV10 energies over the monoclinic's within 2.1 meV per cation of VASP's, and within 3.5%."], "doubts": ["Some of these results are doubtful; see the notes after them."], "thickness_at_the_crystal's_density_nm": 1.43, "r²SCAN+rVV10_phase": "Of the 96 bonds that its middle has as cut, it has broken 2, and it has made 0 new. As vectors they lie 0.24 Å from the crystal's, and have 78% of the differences between their lengths. The coordination there is 6.9. So it keeps its phase. It is only metastable, as another film that was found lies 0.89 eV a cell (55 meV per cation) lower in r²SCAN+rVV10, at the same lattice. Of the 96 bonds that that one's middle has as cut, it has broken 14, and it has made 0 new. As vectors they lie 0.65 Å from the crystal's, and have -9% of the differences between their lengths. The coordination there is 6.3. So it has left its phase, as it was cut. Of the compound's crystals that we calculated, each turned and strained to fit, the nearest to its middle is monoclinic (P2₁/c), with the atoms a root-mean-square 0.36 Å off, and the next is tetragonal (P4₂/nmc), at 0.37 Å. That is no close fit.", "energies": {"about": "The film's energy over that of its crystal and the gases, for the area of its two faces, so it's their mean. The cell takes up 4 NH3 and gives off 6 H2O, as free molecules at 0 K.", "surface_energy_J_per_m2": {"r²SCAN+rVV10": 3.907, "r²SCAN": 3.59, "PBEsol": 3.25, "LDA": 3.681, "one-shot HSE06": 3.216, "HSE06": 3.209, "spread_as_percent_of_the_main_value": 18}, "the_compound's_usual_phase": "monoclinic (P2₁/c)", "the_film's_energy_over_that_phase's_crystal_and_the_gases_meV_per_cation": {"r²SCAN+rVV10": 1248.7, "r²SCAN": 1177.6, "PBEsol": 1067.3, "LDA": 1170.6, "one-shot HSE06": 1078.2, "HSE06": 1075.3}, "its_own_crystal's_part_of_that_meV_per_cation": {"r²SCAN+rVV10": 127.8, "r²SCAN": 147.5, "PBEsol": 134.8, "LDA": 114.6, "one-shot HSE06": 155.5, "HSE06": 154.7}, "coverage": "2.72 × (3 O replaced by 2 N) per nm²", "energy_of_the_change_from_the_bare_film_eV": {"for": "each (3 O replaced by 2 N)", "r²SCAN+rVV10": 5.199, "r²SCAN": 5.153, "PBEsol": 4.637, "LDA": 5.024, "one-shot HSE06": 4.682, "HSE06": 4.682, "methods_agree_on_the_sign": "yes"}}, "r²SCAN+rVV10_stress": {"about": "The film's stress beyond its crystal's, as the mean of its two faces. It's positive where a face would shrink, and x is along the cell's first axis.", "surface_stress_N_per_m": {"xx": -2.27, "yy": 4.37, "xy": -0.07}}, "levels_eV": {"the_top's_vacuum_over_the_bottom's": {"r²SCAN+rVV10": 0.0, "r²SCAN": 0.0, "PBEsol": 0.0, "LDA": 0.0, "HSE06": 0.0}, "about_the_edges": "Against the vacuum beside each face. The film's own edges are its last filled and first empty levels, wherever in the film they lie. The crystal's edges are those of the bulk, placed by the mean potential at the middle layers' cations, so they leave out surface states and confinement.", "the_film's_own_edges": {"r²SCAN+rVV10": {"top": {"ionisation_energy": 5.68, "electron_affinity": 1.93}, "bottom": {"ionisation_energy": 5.68, "electron_affinity": 1.93}, "gap": 3.75}, "one-shot HSE06": {"top": {"ionisation_energy": 6.27, "electron_affinity": 1.6}, "bottom": {"ionisation_energy": 6.28, "electron_affinity": 1.6}, "gap": 4.68}, "HSE06": {"top": {"ionisation_energy": 6.21, "electron_affinity": 1.61}, "bottom": {"ionisation_energy": 6.21, "electron_affinity": 1.61}, "gap": 4.6}}, "the_crystal's_edges": {"r²SCAN+rVV10": {"top": {"ionisation_energy": 6.44, "electron_affinity": 1.27}, "bottom": {"ionisation_energy": 6.44, "electron_affinity": 1.27}, "gap": 5.17}, "one-shot HSE06": {"top": {"ionisation_energy": 7.15, "electron_affinity": 0.81}, "bottom": {"ionisation_energy": 7.15, "electron_affinity": 0.81}, "gap": 6.34}, "HSE06": {"top": {"ionisation_energy": 7.06, "electron_affinity": 0.82}, "bottom": {"ionisation_energy": 7.06, "electron_affinity": 0.82}, "gap": 6.24}}}, "r²SCAN+rVV10_structure": {"about": "Coordinations are Hoppe's effective ones, with their weighted bond lengths. An anion's charge is Bader's, with its hydrogens'. A face's anions are those down to 1.2 Å under its outer layer of cations.", "space_group_within_0.05_A": "P-1", "its_cut_leaves_two_like_faces": true, "the_crystal": {"coordination": 6.8, "bond_A": 2.143, "bader_charge_e": 2.67, "anions": ["8 O on 4 cations at 2.21 Å, -1.34 e"]}, "layers_of_cations_from_the_top": {"coordination": [4.8, 5.6, 7.0, 6.8, 6.8, 7.0, 5.6, 4.8], "bond_A": [2.048, 2.113, 2.176, 2.147, 2.147, 2.176, 2.113, 2.048], "bader_charge_e": [2.47, 2.54, 2.65, 2.67, 2.67, 2.65, 2.54, 2.47]}, "spacings_between_them_A": [1.63, 1.694, 1.906, 1.682, 1.905, 1.694, 1.63], "their_changes_from_the_crystal's_percent": [-8.6, -4.9, 6.9, -5.7, 6.9, -5.0, -8.6], "each_face's_anions_and_any_foreign_ones_inside": {"top": ["1 O on 2 cations at 2.03 Å, -1.34 e", "2 O on 3 cations at 2.11 Å, -1.32 e"], "bottom": ["1 O on 2 cations at 2.03 Å, -1.34 e", "2 O on 3 cations at 2.11 Å, -1.32 e"], "inside": ["4 N on 4 cations at 2.14 Å, -1.69 e"]}, "cell_A": [[5.157, 0.0, 0.0], [0.0, 7.131, 0.0], [0.0, 0.0, 27.6]], "fractional_positions": {"O": "0.0636 0.9979 0.7461; 0.2584 0.4966 0.7376; 0.7815 0.4984 0.7240; 0.7730 0.2044 0.6668; 0.7761 0.7914 0.6660; 0.7008 0.4952 0.6054; 0.1916 0.9954 0.5962; 0.6989 0.0025 0.5911; 0.1899 0.5004 0.5899; 0.7931 0.7302 0.5343; 0.2952 0.2419 0.5334; 0.7892 0.2681 0.5327; 0.2888 0.7528 0.5295; 0.2087 0.4938 0.4705; 0.7086 0.9786 0.4673; 0.2026 0.0046 0.4666; 0.7044 0.5166 0.4658; 0.3075 0.7462 0.4101; 0.7984 0.2443 0.4090; 0.3057 0.2512 0.4038; 0.7966 0.7515 0.3946; 0.7214 0.4553 0.3341; 0.7243 0.0423 0.3333; 0.7160 0.7482 0.2760; 0.2391 0.7500 0.2625; 0.4341 0.2487 0.2539", "Hf": "0.0329 0.2627 0.7200; 0.0344 0.7330 0.7199; 0.5031 0.4976 0.6720; 0.4765 0.9985 0.6498; 0.9913 0.2539 0.5996; 0.9868 0.7424 0.5994; 0.4980 0.5018 0.5336; 0.4895 0.9931 0.5274; 0.0082 0.2533 0.4726; 0.9996 0.7447 0.4664; 0.5107 0.5043 0.4006; 0.5060 0.9927 0.4004; 0.0208 0.2482 0.3502; 0.9944 0.7489 0.3280; 0.4631 0.5136 0.2801; 0.4645 0.9839 0.2800", "N": "0.2791 0.7430 0.6640; 0.2741 0.2535 0.6631; 0.2232 0.9932 0.3369; 0.2184 0.5036 0.3360"}}, "notes_on_the_results": {"doubts": ["Any faces with which it leaves its phase are passed over, so its faces needn't be those that it has at other thicknesses.", "No barrier towards the lower film was calculated, so this one may only rest on a shoulder on the way there.", "The bare film leaves this phase, so the energy of the change from it includes that, and is only rough. "]}, "run_times": ["a crystal's r²SCAN+rVV10 relaxation in VASP, with steps from PET-MAD, 6 runs (12 atoms): 264 to 519 s each on 8 vCPUs (AMD EPYC).", "a search of the faces with the learned potential PET-MAD, 5 runs (46 to 48 atoms): 212 to 568 s each on 16 vCPUs (AMD EPYC, Intel Xeon).", "a film's r²SCAN+rVV10 relaxation in VASP, with steps from PET-MAD, 11 runs (46 to 48 atoms): 416 to 2,227 s each on 16 vCPUs (AMD EPYC, Intel Xeon).", "relaxations with the learned potential PET-MAD, 6 runs (46 to 48 atoms): 54 to 108 s each on 8 vCPUs (AMD EPYC, Intel Xeon).", "a film's single points in VASP, in r²SCAN+rVV10, r²SCAN, PBEsol and the LDA, with Bader's charges by critic2, 2 runs (46 to 48 atoms): 521 to 603 s each on 16 vCPUs (AMD EPYC, Intel Xeon).", "a film's one-shot HSE06 single point in VASP, after one in r²SCAN+rVV10, 2 runs (46 to 48 atoms): 631 to 770 s each on 16 vCPUs (AMD EPYC).", "a film's HSE06 single point in VASP, after one in r²SCAN+rVV10, 2 runs (46 to 48 atoms): 2,950 to 9,564 s each on 32 vCPUs (AMD EPYC).", "a crystal's single points in VASP, in r²SCAN+rVV10, r²SCAN, PBEsol and the LDA, with Bader's charges by critic2, 2 runs (12 atoms): 150 to 288 s each on 8 vCPUs (AMD EPYC).", "a crystal's one-shot HSE06 single point in VASP, after one in r²SCAN+rVV10, 3 runs (12 atoms): 135 to 212 s each on 8 vCPUs (AMD EPYC).", "a crystal's HSE06 single point in VASP, after one in r²SCAN+rVV10, 3 runs (12 atoms): 583 to 969 s each on 32 vCPUs (AMD EPYC).", "a crystal's r²SCAN+rVV10 relaxation in VASP, with steps from PET-MAD, 3 runs (12 to 24 atoms): 415 to 482 s each on 16 vCPUs (AMD EPYC).", "a crystal's single points in VASP, in r²SCAN+rVV10, r²SCAN, PBEsol and the LDA, with Bader's charges by critic2 (12 atoms): 176 s on 16 vCPUs (AMD EPYC).", "a molecule's r²SCAN+rVV10 relaxation in VASP, and its single points in the other functionals, 2 runs (3 to 4 atoms): 344 to 457 s each on 16 vCPUs (AMD EPYC, Intel Xeon)."]}